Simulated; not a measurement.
{"formula": "AlCrO3", "space_group": "R-3", "property": "lattice thermal conductivity", "of": {"temperature_K": 600}, "method": {"name": "the phonons' Boltzmann equation with three-phonon, four-phonon and isotope scattering but none by spins, and wave-like tunnelling between branches, on forces from r²SCAN+U", "program": "The DFT code, phono3py 4.13 and FourPhonon 1.3, with our own scripts for the force constants", "known_error": "In our test of r²SCAN near 300 K on 44 crystals that are bonded in three dimensions, it lay typically 13% above single crystals' measured values and 50% above polycrystals', and one in ten was off by a factor of 2. None of those was a metal or a magnet, or held hydrogen."}, "notes": ["The conductivity is a mean over directions, for the perfect lattice as it is at 0 K, whether or not that survives to this temperature.", "The force constants were fitted to the forces in 70 randomly displaced supercells, with Born charges found by perturbation theory with PBEsol+U, on the crystal as relaxed in that, with a U of 2.8 eV on Cr.", "The forces are those of the antiferromagnetic state that was calculated, at 0 K. Heat that the spins carry is left out, and so is their scattering of phonons. That scattering would lower the lattice's part, above all where the spins are disordered. In our test at 300 K, MnF₂, MnO and MnTe, and NiO and Fe₂O₃ with a U, came out at 0.7 to 1.4 times their measured conductivities, but Cr₂O₃ at 3.4 times.", "The strongest bonds set the cubic forces' share, which says little of a loosely held atom.", "The carriers' medians are weighted by the heat that each mode carries, and that of the free path needn't be the product of the other two. These medians follow whichever modes still carry the heat, so more scattering can raise them.", "Branches are counted from the lowest at each wavevector.", "The phonons' mesh has 1,089 wavevectors, and a listed mode's share of the heat is that of all its equivalent wavevectors together. The modes nearest Γ also stand for the longer waves that the mesh misses, so their shares, and those of the lowest frequencies, depend on the mesh.", "Tunnelling between branches is in the conductivity, and is left out of the shares of the heat and of the medians.", "The crystal is taken as perfectly ordered, and any mixing of its elements on one kind of site, as in a solid solution, would usually lower the conductivity, and greatly if their masses differ widely.", "The heat capacity and the diffusivity too are the vibrations' alone.", "Wavevectors q are in the reciprocal axes of the conventional cell.", "The remaining notes are on the crystal's structure and ground state.", "In our tests on oxides, the gap in r²SCAN with a U missed measured ones by 0.5 eV on average, and was about as often too wide as too narrow.", "r²SCAN+U can choose the wrong magnetic order, or give one to a crystal that really has none."], "structure": {"cell": {"a": 4.856, "c": 13.397}, "sites": [["Cr", "6c", 0, 0, 0.1521], ["Al", "6c", 0, 0, 0.351], ["O", "18f", 0.0102, 0.3104, 0.2533]], "relaxed_in": "r²SCAN+U (U = 1 eV on Cr)", "starting_structure": "a guess, made by putting other elements into a known structure and scaling its cell"}, "values": {"conductivity_W_per_m_K": 14, "conductivity_by_axis_W_per_m_K": {"a": 13, "b": 13, "c": 14}, "isotopically_pure_conductivity_W_per_m_K": 14, "conductivity_in_100_nm_grains_W_per_m_K": 9.7, "frequency_below_which_heat_is_carried_in_100_nm_grains_cm-1": {"50%": 168, "90%": 391}, "percent_of_heat_by_the_lowest_three_branches_in_100_nm_grains": 74, "lattice_thermal_diffusivity_mm2_per_s": 3.4, "isochoric_heat_capacity_MJ_per_m3_K": 4.07, "heat_carriers": {"median_free_path_nm": 26, "median_speed_km_per_s": 5.2, "median_lifetime_ps": 4.5, "percent_of_heat_capacity_that_carries_half_the_heat": 0.97}, "frequency_below_which_heat_is_carried_cm-1": {"50%": 132, "90%": 333}, "percent_of_heat_by_frequency_cm-1": {"0 to 50": 6, "50 to 100": 29, "100 to 150": 21, "150 to 200": 19, "200 to 250": 7, "250 to 300": 4, "300 to 350": 4, "350 to 400": 2, "400 to 450": 2, "over 450": 4}, "percent_of_heat_by_branch": {"1": 24, "2": 30, "3": 27, "4": 2, "5": 2, "6": 2, "7 to 30": 13}, "modes_that_carry_the_most_heat": [{"branch": 3, "at": "q = (1/11, 0, 0)", "equivalent_wavevectors": 6, "frequency_cm-1": 69, "speed_km_per_s": 9.4, "lifetime_ps": 23, "percent_of_heat": 6.4}, {"branch": 3, "at": "q = (0, 0, 1/3)", "equivalent_wavevectors": 2, "frequency_cm-1": 79, "speed_km_per_s": 9.4, "lifetime_ps": 31, "percent_of_heat": 3.9}, {"branch": 2, "at": "q = (1/11, 0, 0)", "equivalent_wavevectors": 6, "frequency_cm-1": 45, "speed_km_per_s": 6.2, "lifetime_ps": 30, "percent_of_heat": 3.5}, {"branch": 2, "at": "q = (0, 1/11, 1/3)", "equivalent_wavevectors": 6, "frequency_cm-1": 63, "speed_km_per_s": 6.0, "lifetime_ps": 30, "percent_of_heat": 3.3}, {"branch": 3, "at": "q = (1/11, 0, 1/3)", "equivalent_wavevectors": 6, "frequency_cm-1": 106, "speed_km_per_s": 9.4, "lifetime_ps": 6.9, "percent_of_heat": 1.9}, {"branch": 1, "at": "q = (0, 1/11, 1/3)", "equivalent_wavevectors": 6, "frequency_cm-1": 57, "speed_km_per_s": 5.2, "lifetime_ps": 21, "percent_of_heat": 1.8}, {"branch": 1, "at": "q = (1/11, 0, 0)", "equivalent_wavevectors": 6, "frequency_cm-1": 35, "speed_km_per_s": 4.9, "lifetime_ps": 22, "percent_of_heat": 1.6}, {"branch": 2, "at": "q = (1/11, 0, 1/3)", "equivalent_wavevectors": 6, "frequency_cm-1": 63, "speed_km_per_s": 6.0, "lifetime_ps": 14, "percent_of_heat": 1.5}], "heat_capacity_weighted_anharmonic_linewidth_percent_of_frequency": 1.5, "cubic_forces_at_classical_thermal_displacements_percent_of_harmonic": 16, "four_phonon_percent_of_heat_carrying_phonons_scattering": 5, "tunnelling_percent_of_conductivity": 5}, "ground_state": {"method": "r²SCAN+U", "program": "dft", "energy_above_hull_meV_per_atom": 12, "magnetic_order": "antiferromagnetic"}, "notes_on_the_results": {"notes": ["The conductivity would be 5% higher without four-phonon scattering, and unchanged in the relaxation-time approximation.", "Our own correction for the longest sound waves, which phono3py's mesh samples poorly, gives 12% of the conductivity.", "The grains' walls are taken to scatter every phonon. The conductivity in grains includes 0.63 W/(m K) of tunnelling, which was calculated again with the walls' scattering added to the modes' widths.", "Tunnelling isn't calculated again for the mean values without four-phonon scattering and with one isotope of each element, but is held at 0.63 W/(m K).", "By the fitted force constants, the lowest optical mode at Γ is 278 cm⁻¹, moving the atoms mostly along c, with 76% of its kinetic energy on Cr and 20% on Al; and the lowest mode of the waves that double the cell, at q = (0, 0, 3/2), is 180 cm⁻¹, moving the atoms mostly perpendicular to c, with 70% of its kinetic energy on Cr and 27% on O. A mode can be low because its atoms are heavy, so these shares needn't show which atom is held most loosely.", "A separate calculation of its harmonic spectrum, by frozen waves, found no imaginary mode at its own wavevectors."]}, "run_times": {"this_property": ["Drawing of randomly displaced supercells: 2 s on 4 vCPUs (AMD EPYC).", "r²SCAN+U single point, 74 runs (spin-polarised): from 11 s (60 atoms, 6 k-points) to 55 s (100 atoms, 6 k-points) on 16 vCPUs, summing to 30 min.", "PBEsol+U single point (20 atoms, 50 k-points, spin-polarised): 7 s on 4 vCPUs (AMD EPYC).", "PBEsol+U single point (20 atoms, 256 k-points, spin-polarised): 9 s on 16 vCPUs (AMD EPYC).", "PBEsol+U relaxation (20 atoms, 50 k-points, spin-polarised, 4 steps): 8 s on 16 vCPUs (AMD EPYC).", "PBEsol+U single point with band energies, 3 runs (20 atoms, 256 k-points, spin-polarised): from 11 s (bands at 69 k-points) to 13 s (bands at 80 k-points) on 16 vCPUs (AMD EPYC), summing to 35 s.", "PBEsol+U DFPT permittivity and Born charges with their ground state (20 atoms, 50 k-points, further k-points of its own for the field's response, spin-polarised): 16 s on 16 vCPUs (AMD EPYC).", "phono3py and FourPhonon, phonon Boltzmann transport with three-phonon scattering and randomly sampled four-phonon processes, after a fit of force constants to given forces (10 atoms, 1,089 three-phonon q-points): 5.1 min on 16 vCPUs (AMD EPYC).", "Together these used 9.6 vCPU-hours."]}}